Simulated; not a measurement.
{"formula": "Tb2Cu2In", "space_group": "P4/mbm", "property": "electric field gradients and quadrupole couplings", "method": {"name": "r²SCAN", "program": "our DFT code", "known_error": "In our tests on 74 crystals, 83 quadrupole couplings of various elements lay typically 10% from the measured ones, and within 25% four times in five, though small ones can be far off."}, "notes": ["The gradients are for atoms at rest. Vzz is the tensor's principal value of largest size. A coupling is the size of eQVzz/h, for the isotope's tabulated quadrupole moment Q (Stone, IAEA, INDC(NDS)-0833, 2021).", "Spin–orbit coupling is left out, which can move the gradients at and beside In. In our tests it moved some heavy elements' by next to nothing, and Bi's in Bi₂Se₃ by over half.", "In our tests on five metals of lanthanides with 4f in the core, each relaxed in both codes, our DFT code's and VASP's gradients at atoms other than the lanthanide and Pt differed by up to a quarter, and small ones and their asymmetries by more.", "Any hyperfine field from the 4f moments of Tb is left out.", "The remaining notes are on the crystal's structure and ground state.", "Tb is calculated as trivalent, with its 4f electrons held in the core, so their moment and levels are left out. Its PAW file is pslibrary's, regenerated with an added f projector that was set by agreement with VASP."], "caution": "Some of these results are doubtful; see the notes after them.", "values": {"sites": {"Tb": {"Vzz_1e21_V_per_m2": null}, "Cu": {"Vzz_1e21_V_per_m2": 4.93, "asymmetry": 0.6, "Vzz_axis": "along c", "isotope": "63Cu", "quadrupole_coupling_size_MHz": 26.2, "highest_NQR_line_MHz": 13.9}, "In": {"Vzz_1e21_V_per_m2": 9.89, "asymmetry": 0.0, "isotope": "115In", "quadrupole_coupling_size_MHz": 185, "highest_NQR_line_MHz": 30.8}}}, "structure": {"cell": {"a": 7.516, "c": 3.723}, "sites": [["Tb", "4g", 0.1739, 0.6739, 0], ["Cu", "4h", 0.3808, 0.8808, 0.5], ["In", "2b", 0, 0, 0.5]], "relaxed_in": "r²SCAN", "starting_structure": "a calculated one from the Materials Project"}, "ground_state": {"method": "r²SCAN", "program": "our DFT code", "energy_above_hull_meV_per_atom": 0, "magnetic_order_without_4f_moments": "none"}, "notes_on_the_results": {"notes": ["In 10²¹ V/m², Vzz comes out as +5.23 (asymmetry 0.48) at Tb. That isn't given as a value, since the 4f electrons are frozen as a round shell, which leaves out their own gradient.", "By Löwdin's projections, Cu's d orbitals hold 9.69 electrons, and dxy + dx²−y² − (dxz + dyz)/2 − dz² is +0.01, with z along the axis of Vzz. These counts move charge from anions to cations, so they compare only between sites with like neighbours, and to about 0.03 electron. A positive imbalance makes Vzz more positive, but uneven p orbitals, which aren't counted, often outweigh it.", "At In, a coarser mesh of k-points may change the gradient by up to a quarter, or by 0.04 × 10²¹ V/m² where it is small."]}, "run_times": {"this_property": ["Our DFT code, r²SCAN single point with electric field gradients (10 atoms, 1,944 k-points): 22 s on 16 vCPUs (AMD EPYC).", "Our DFT code, r²SCAN single point with electric field gradients (10 atoms, 882 k-points): 35 s on 4 vCPUs (AMD EPYC).", "Our DFT code, r²SCAN single point (10 atoms, 448 k-points): 38 s on 4 vCPUs (AMD EPYC).", "Together these used 11 vCPU-minutes."]}}